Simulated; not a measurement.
{"formula": "Ti6CP2", "space_group": "C2/m", "property": "optical response and colour of a metal", "method": {"name": "r²SCAN", "program": "dft", "known_error": "In our tests on 21 metals, its reflectance near 633 nm missed the measured one by 4 percentage points in the median, but by 19 to 28 in copper, TiN and AuAl₂, and in an earlier test by 38 in VN."}, "notes": ["The spectrum is that of independent particles, without local fields or spin–orbit coupling. The free electrons' damping isn't calculated, but taken as 0.1 eV. The transitions between bands are smeared by 0.1 eV, and their lifetimes, which would smooth peaks and dips, are left out.", "A reflectance is a flat surface's at normal incidence, and the colour is that of its mirror reflection in daylight. They and ε are means over polarisations. The film is free-standing and has that mean ε, and the sunlight is AM1.5G. The sphere is far smaller than the wavelength, and a value for a range is a mean over photon energy.", "The lowest plasmon is taken as the first energy at which ε₁ rises through zero with an ε₂ under 2, or under 5 if that zero is sharp. The strongest peak of energy loss can lie far higher. Over 8 eV ε₁ often grazes zero, so the plasmon can be many eV wide, and another zero could have counted. Its energy hasn't been tested against measurement."], "structure": {"cell": {"a": 9.884, "b": 3.282, "c": 7.811, "beta": 90.7}, "sites": [["Ti", "4i", 0.0587, 0, 0.2586], ["Ti", "4i", 0.3609, 0, 0.4534], ["Ti", "4i", 0.3651, 0, 0.0475], ["C", "2a", 0, 0, 0], ["P", "4i", 0.2444, 0, 0.7479]], "relaxed_in": "r²SCAN", "starting_structure": "a calculated one, made by putting other elements into a structure from the Materials Project or the Crystallography Open Database and relaxing it with the learned potential PET-OMat"}, "values": {"unscreened_plasma_energy_of_free_electrons_eV": 3.0, "least_unscreened_plasma_energy_over_polarisations_eV": 2.14, "polarisation_of_plasmon_and_onset": "in the direction in which the crystal conducts best", "lowest_plasmon_eV": 19.76, "interband_onset_eV": null, "reflectance_percent": {"450 nm": 47, "550 nm": 51, "633 nm": 52, "650 nm": 52}, "permittivity_at_633_nm": {"ε1": 3.9, "ε2": 21}, "interband_ε2": {"0.5 eV": 54, "0.75 eV": 28, "1 eV": 28, "1.25 eV": 26, "1.5 eV": 24, "2 eV": 20, "3 eV": 14, "5 eV": 9.1}, "colour_CIELAB": {"L*": 76, "a*": 0, "b*": 3, "C*": 3}, "sunlight_absorbed_by_an_opaque_piece_percent": 47, "daylight_through_a_10_nm_film_percent": 23, "width_of_hyperbolic_range_eV": 0.0, "absorption_of_a_small_sphere_in_water_um2_per_um3": {"400 to 700 nm": 14, "700 to 1350 nm": 5.1}, "mean_interband_ε2_from_800_to_2500_nm": 29}, "ground_state": {"method": "r²SCAN", "program": "dft", "energy_above_hull_meV_per_atom": 22, "magnetic_order": "none"}, "notes_on_the_results": {"notes": ["The free electrons' plasma energy is 3.00 eV (4.0 along b, 2.5 at 25° from c and 2.1 at 24° from a). The plasmon is given for light polarised in the direction in which the crystal conducts best. That polarisation's ε₁ first rises through zero at 1.05 eV, but with an ε₂ of 23 that is too damped to count as a plasmon. The lowest zero that is sharp, or has little loss, is the plasmon at 19.76 eV.", "For light polarised in the direction in which the crystal conducts best, the ε₂ of the transitions between bands is already over 1 at 0.3 eV, the lowest energy that is looked at, so no onset is given. A clear window, in which it stays under 1 just above the plasmon, is looked for only where the plasmon lies under 5 eV.", "At 633 nm, depending on the polarisation, the reflectance runs from 50 to 55%, a contrast of 5 points.", "The absorption of a small sphere of it in water has no strong, clear peak between 0.5 and 5 eV, but rises to 45 μm² per μm³ by 5 eV. The sphere's plasmon needs ε₁ near −3.5 and a small ε₂.", "From 4.55 eV to 5.69 eV, ε₁ is negative for one polarisation and positive for another, and that is the widest of several such stretches. But to count as hyperbolic it has to be larger in size than ε₂ in both, and no such range is 0.05 eV wide. Within that stretch it comes nearest at 5.20 eV, where ε is −1.2 + 9.6i along a and 2.8 + 10i along b."]}, "run_times": {"this_property": ["r²SCAN single point with independent-particle optics (9 atoms, 588 k-points, 294-point k-mesh for the optics, 115 bands, k·p interpolation between the k-points): 35 s on 16 vCPUs (AMD EPYC)."]}}